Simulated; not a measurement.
{"formula": "CaMgSi2O6", "space_group": "C2/c", "property": "lattice thermal conductivity", "of": {"temperature_K": 300}, "method": {"name": "the phonons' Boltzmann equation with three-phonon, four-phonon and isotope scattering, and wave-like tunnelling between branches, on forces from r²SCAN", "program": "The DFT code, phono3py 4.13 and FourPhonon 1.3, with our own scripts for the force constants", "known_error": "In our test of r²SCAN near 300 K on 44 crystals that are bonded in three dimensions, it lay typically 13% above single crystals' measured values and 50% above polycrystals', and one in ten was off by a factor of 2."}, "notes": ["The conductivity is a mean over directions, for the perfect lattice as it is at 0 K, whether or not that survives to this temperature.", "The force constants were fitted to the forces in 70 randomly displaced supercells, with Born charges found by perturbation theory with r²SCAN.", "The strongest bonds set the cubic forces' share, which says little of a loosely held atom.", "The carriers' medians are weighted by the heat that each mode carries, and that of the free path needn't be the product of the other two. These medians follow whichever modes still carry the heat, so more scattering can raise them.", "Branches are counted from the lowest at each wavevector.", "The phonons' mesh has 350 wavevectors, and a listed mode's share of the heat is that of all its equivalent wavevectors together. The modes nearest Γ also stand for the longer waves that the mesh misses, so their shares, and those of the lowest frequencies, depend on the mesh.", "Tunnelling between branches is in the conductivity, and is left out of the shares of the heat and of the medians.", "The grains' walls are taken to scatter every phonon. The values by axis within one grain have the bulk crystal's tunnelling.", "An element's sites are numbered in the order in which the structure lists them.", "Wavevectors q are in the reciprocal axes of the conventional cell.", "The remaining notes are on the crystal's structure and ground state.", "The gap in r²SCAN is typically 20 to 30% too narrow, by our tests."], "caution": "The crystal's structure or ground state is in some doubt; see the notes after the results.", "structure": {"cell": {"a": 9.759, "b": 8.907, "c": 5.26, "beta": 105.98}, "sites": [["Ca", "4e", 0, 0.1993, 0.25], ["Mg", "4e", 0, 0.5913, 0.25], ["Si", "8f", 0.2136, 0.0935, 0.7691], ["O", "8f", 0.1157, 0.4123, 0.1425], ["O", "8f", 0.1382, 0.2505, 0.6798], ["O", "8f", 0.1494, 0.0174, 0.0028]], "relaxed_in": "r²SCAN", "starting_structure": "a measured one from the Crystallography Open Database"}, "values": {"conductivity_W_per_m_K": 7.7, "conductivity_by_axis_W_per_m_K": {"a": 6.8, "b": 5.8, "c": 10}, "isotopically_pure_conductivity_W_per_m_K": 7.8, "conductivity_in_100_nm_grains_W_per_m_K": 5.6, "conductivity_by_axis_within_one_100_nm_grain_W_per_m_K": {"a": 4.8, "b": 4.0, "c": 8.2}, "frequency_below_which_heat_is_carried_in_100_nm_grains_cm-1": {"50%": 135, "90%": 380}, "percent_of_heat_by_the_lowest_three_branches_in_100_nm_grains": 48, "lattice_thermal_diffusivity_mm2_per_s": 3.1, "isochoric_heat_capacity_MJ_per_m3_K": 2.5, "heat_carriers": {"median_free_path_nm": 22, "median_speed_km_per_s": 4.1, "median_lifetime_ps": 5.1, "percent_of_heat_capacity_that_carries_half_the_heat": 1.1}, "frequency_below_which_heat_is_carried_cm-1": {"50%": 98, "90%": 322}, "percent_of_heat_by_frequency_cm-1": {"0 to 50": 15, "50 to 100": 36, "100 to 150": 15, "150 to 200": 10, "200 to 250": 7, "250 to 300": 5, "300 to 350": 3, "350 to 400": 2, "400 to 450": 1, "450 to 500": 2, "over 500": 4}, "percent_of_heat_by_branch": {"1": 20, "2": 22, "3": 18, "4": 5, "5": 2, "6": 2, "7 to 60": 30}, "modes_that_carry_the_most_heat": [{"branch": 3, "at": "q = (1/5, 0, 0)", "equivalent_wavevectors": 2, "frequency_cm-1": 59, "speed_km_per_s": 8.1, "lifetime_ps": 29, "percent_of_heat": 4.4}, {"branch": 1, "at": "q = (1/5, 1/5, 0)", "equivalent_wavevectors": 4, "frequency_cm-1": 44, "speed_km_per_s": 4.1, "lifetime_ps": 45, "percent_of_heat": 3.4}, {"branch": 2, "at": "q = (0, 1/5, 0)", "equivalent_wavevectors": 2, "frequency_cm-1": 38, "speed_km_per_s": 5.0, "lifetime_ps": 40, "percent_of_heat": 2.6}, {"branch": 3, "at": "q = (0, 1/5, 0)", "equivalent_wavevectors": 2, "frequency_cm-1": 55, "speed_km_per_s": 7.2, "lifetime_ps": 19, "percent_of_heat": 2.5}, {"branch": 3, "at": "q = (0, 0, 1/7)", "equivalent_wavevectors": 2, "frequency_cm-1": 85, "speed_km_per_s": 8.4, "lifetime_ps": 11, "percent_of_heat": 2.4}, {"branch": 2, "at": "q = (0, 0, 1/7)", "equivalent_wavevectors": 2, "frequency_cm-1": 47, "speed_km_per_s": 4.8, "lifetime_ps": 29, "percent_of_heat": 2.1}, {"branch": 1, "at": "q = (1/5, 0, 0)", "equivalent_wavevectors": 2, "frequency_cm-1": 32, "speed_km_per_s": 5.0, "lifetime_ps": 30, "percent_of_heat": 1.8}, {"branch": 3, "at": "q = (1/5, 1/5, 0)", "equivalent_wavevectors": 4, "frequency_cm-1": 82, "speed_km_per_s": 7.4, "lifetime_ps": 7.2, "percent_of_heat": 1.7}], "heat_capacity_weighted_anharmonic_linewidth_percent_of_frequency": 1.2, "cubic_forces_at_classical_thermal_displacements_percent_of_harmonic": 14, "four_phonon_percent_of_heat_carrying_phonons_scattering": 9, "tunnelling_percent_of_conductivity": 7}, "measured": ["Measured: thermal conductivity 5.02 W/(m K) (diopside, polycrystal, 298 K, average over crystal orientations).", "Measured: thermal conductivity 4.27 W/(m K) (diopside, polycrystal, 293 K, natural aggregate, density 3.24 g/cm3).", "Measured: thermal conductivity 4.933 W/(m K) (diopside).", "Measured: thermal conductivity 5.02 W/(m K) (diopside, polycrystal, 298 K).", "Measured: thermal conductivity 4.27 W/(m K) (diopside, 293 K).", "Measured: thermal conductivity 5.38 W/(m K) (300 K)."], "ground_state": {"method": "r²SCAN", "program": "dft", "energy_above_hull_meV_per_atom": 0, "magnetic_order": "none"}, "notes_on_the_results": {"notes": ["The conductivity would be 10% higher without four-phonon scattering, and unchanged in the relaxation-time approximation.", "Our own correction for the longest sound waves, which phono3py's mesh samples poorly, gives 13% of the conductivity.", "Tunnelling isn't calculated again for the mean values without four-phonon scattering, with one isotope of each element and in grains, but is held at 0.55 W/(m K).", "By the fitted force constants, the lowest optical mode at Γ is 113 cm⁻¹, with 76% of its kinetic energy on Ca, 12% on Si and 11% on O; and the lowest mode of the waves that double the cell, at q = (1/2, 1/2, 0), is 87 cm⁻¹, with 39% of its kinetic energy on Ca, 30% on O (14% on O1 and 12% on O3) and 22% on Si.", "A separate calculation of its harmonic spectrum, by frozen waves, found no imaginary mode at its own wavevectors.", "The remaining notes are on the crystal's structure and ground state.", "Learned potentials relaxed some other structures of this formula and put them higher, and DFT didn't calculate them, so one may still be lower."]}, "run_times": {"this_property": ["Drawing of randomly displaced supercells: 3 s on 4 vCPUs (AMD EPYC).", "r²SCAN single point, 68 runs: from 8 s (60 atoms, 2×2×2 k-mesh) to 22 s (100 atoms, 2×2×2 k-mesh) on 16 vCPUs (AMD EPYC), summing to 14 min.", "r²SCAN single point, 6 runs: from 16 s (60 atoms, 6 k-points) to 21 s (100 atoms, 2 k-points) on 4 vCPUs (AMD EPYC), summing to 1.8 min.", "r²SCAN DFPT permittivity and Born charges with their ground state (20 atoms, 45 k-points, further k-points of its own for the field's response): 10 s on 16 vCPUs (AMD EPYC).", "phono3py and FourPhonon, phonon Boltzmann transport with three-phonon scattering and randomly sampled four-phonon processes, after a fit of force constants to given forces (20 atoms, 350 three-phonon q-points): 5.4 min on 16 vCPUs (AMD EPYC).", "Together these used 5.4 vCPU-hours."]}}